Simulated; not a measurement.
{"formula": "La2Si2O7", "space_group": "C2/m", "property": "electric field gradients and quadrupole couplings", "method": {"name": "r²SCAN", "program": "dft", "known_error": "In our tests on 74 crystals, 83 quadrupole couplings of various elements lay typically 10% from the measured ones, and within 25% four times in five, though small ones can be far off."}, "notes": ["The gradients are for atoms at rest. Vzz is the tensor's principal value of largest size. A coupling is the size of eQVzz/h, for the isotope's tabulated quadrupole moment Q (Stone, IAEA, INDC(NDS)-0833, 2021). A site's number counts its element's sites in the structure's order.", "The remaining notes are on the crystal's structure and ground state.", "The gap in r²SCAN is typically 20 to 30% too narrow, by our tests."], "caution": "The crystal's structure or ground state is in some doubt; see the notes after the results.", "values": {"sites": {"La": {"Vzz_1e21_V_per_m2": 18.7, "asymmetry": 0.51, "Vzz_axis": "at 75° to its shortest bond (to O)", "isotope": "139La", "quadrupole_coupling_size_MHz": 93.4, "highest_NQR_line_MHz": 19.5}, "Si": {"Vzz_1e21_V_per_m2": 2.24, "asymmetry": 0.16}, "O1": {"Vzz_1e21_V_per_m2": 9.44, "asymmetry": 0.12, "isotope": "17O", "quadrupole_coupling_size_MHz": 5.84, "highest_NQR_line_MHz": 1.75}, "O2": {"Vzz_1e21_V_per_m2": 5.13, "asymmetry": 0.37, "isotope": "17O", "quadrupole_coupling_size_MHz": 3.18, "highest_NQR_line_MHz": 0.929}, "O3": {"Vzz_1e21_V_per_m2": 4.84, "asymmetry": 0.13, "isotope": "17O", "quadrupole_coupling_size_MHz": 3.0, "highest_NQR_line_MHz": 0.896}}}, "structure": {"cell": {"a": 7.269, "b": 9.497, "c": 4.771, "beta": 100.81}, "sites": [["La", "4g", 0, 0.3029, 0], ["Si", "4i", 0.2116, 0, 0.4194], ["O", "2c", 0, 0, 0.5], ["O", "4i", 0.3647, 0, 0.7146], ["O", "8j", 0.2344, 0.1415, 0.2347]], "relaxed_in": "r²SCAN", "starting_structure": "a calculated one from the Alexandria database"}, "ground_state": {"method": "r²SCAN", "program": "dft", "energy_above_hull_meV_per_atom": 62, "magnetic_order": "none"}, "notes_on_the_results": {"notes": ["The remaining notes are on the crystal's structure and ground state.", "The crystal lies 62 meV per atom above another structure of this formula, in space group P4_1."]}, "run_times": {"this_property": ["r²SCAN single point with electric field gradients (11 atoms, 250 k-points): 12 s on 4 vCPUs (AMD EPYC)."]}}